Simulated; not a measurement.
{"formula": "SrSc2Ni9", "space_group": "R-3m", "property": "plasma frequency and Fermi velocity", "method": {"name": "r²SCAN", "program": "The DFT code and BoltzTraP2 26.3.1", "known_error": "In our tests on 28 metals, its plasma frequencies missed the measured ones by 13% in the median and were mostly too high, most of all in the magnets Fe and FeSn, at 1.7 and 2.6 times the measured."}, "notes": ["BoltzTraP2 interpolated the bands from 396 irreducible k-points. The sums over the Fermi surface are at 300 K, without spin–orbit coupling. The plasma frequency is Drude's, unscreened. All electrons are taken to have one mean free path λ, which isn't calculated. Correlations that make electrons heavier are left out.", "These are the figures of the magnetic order that is given, and can change much with that order."], "caution": "The crystal's structure or ground state is in some doubt; see the notes after the results.", "structure": {"cell": {"a": 4.906, "c": 23.543}, "sites": [["Sr", "3a", 0, 0, 0], ["Sc", "6c", 0, 0, 0.1418], ["Ni", "3b", 0, 0, 0.5], ["Ni", "6c", 0, 0, 0.3331], ["Ni", "18h", 0.1647, 0.8353, 0.2479]], "relaxed_in": "r²SCAN", "starting_structure": "a calculated one from the Alexandria database"}, "values": {"plasma_frequency_eV": 2.96, "rms_fermi_velocity_1e5_m_per_s": 2.46, "resistivity_times_mean_free_path_1e-16_ohm_m2": 15.3, "lowest_plasma_frequency_eV": 2.4, "highest_plasma_frequency_eV": 3.2, "resistivity_times_mean_free_path_along_best_axis_1e-16_ohm_m2": 13.6, "resistivity_times_mean_free_path_along_worst_axis_1e-16_ohm_m2": 20.3, "spin_polarisation_of_current_percent": 4}, "ground_state": {"method": "r²SCAN", "program": "dft", "energy_above_hull_meV_per_atom": 37, "magnetic_order": "ferromagnetic"}, "notes_on_the_results": {"notes": ["The plasma frequency is 3.20 eV in the ab plane and 2.40 along c, with a root mean square of 2.96.", "The resistivity times λ is 13.6 × 10⁻¹⁶ Ω m² in the ab plane and 20.3 along c, with a harmonic mean of 15.3.", "The mean plasma frequency is 2.13 eV for the majority spin and 2.05 eV for the minority spin, which add in squares. In these sums the two spins have 0.23 and 0.52 states per eV and atom, with root-mean-square velocities of 3.23 and 2.04 × 10⁵ m/s. With one relaxation time, the current's spin polarisation is 4%, in favour of the majority spin.", "The remaining notes are on the crystal's structure and ground state.", "DFT often gives a metal weak moments that the real one lacks, so this one's may not be real."]}, "run_times": {"this_property": ["r²SCAN single point with band energies, 5 runs (12 atoms, 784 k-points, spin-polarised): from 25 s (bands at 58 k-points) to 61 s (bands at 320 k-points) on 16 vCPUs (AMD EPYC), summing to 3.5 min.", "BoltzTraP2, band interpolation and Boltzmann transport, 3 runs (12 atoms, 18 bands): from 5 s (58 irreducible k-points) to 7 s (396 irreducible k-points) on 4 vCPUs (Intel Xeon), summing to 17 s.", "Together these used 58 vCPU-minutes."]}}